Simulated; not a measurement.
{"formula": "BaPd2SnSe4", "space_group": "I-42m", "property": "plasma frequency and Fermi velocity", "method": {"name": "r²SCAN+rVV10", "program": "The DFT code and BoltzTraP2 26.3.1", "known_error": "In our tests on 28 metals, its plasma frequencies missed the measured ones by 13% in the median and were mostly too high, most of all in the magnets Fe and FeSn, at 1.7 and 2.6 times the measured."}, "notes": ["BoltzTraP2 interpolated the bands from 641 irreducible k-points. The sums over the Fermi surface are at 300 K, without spin–orbit coupling. The plasma frequency is Drude's, unscreened. All electrons are taken to have one mean free path λ, which isn't calculated. Correlations that make electrons heavier are left out."], "values": {"plasma_frequency_eV": 1.79, "rms_fermi_velocity_1e5_m_per_s": 4.11, "resistivity_times_mean_free_path_1e-16_ohm_m2": 66.2, "lowest_plasma_frequency_eV": 1.18, "highest_plasma_frequency_eV": 2.03, "resistivity_times_mean_free_path_along_best_axis_1e-16_ohm_m2": 54.1, "resistivity_times_mean_free_path_along_worst_axis_1e-16_ohm_m2": 120}, "structure": {"cell": {"a": 6.985, "c": 8.361}, "sites": [["Ba", "2a", 0, 0, 0], ["Pd", "4d", 0, 0.5, 0.25], ["Sn", "2b", 0, 0, 0.5], ["Se", "8i", 0.2075, 0.2075, 0.3093]], "relaxed_in": "r²SCAN+rVV10", "starting_structure": "a calculated one from the Alexandria database"}, "ground_state": {"method": "r²SCAN+rVV10", "program": "dft", "energy_above_hull_meV_per_atom": 113, "magnetic_order": "none"}, "notes_on_the_results": {"notes": ["The plasma frequency is 2.03 eV in the ab plane and 1.18 along c, with a root mean square of 1.79. On their own k-mesh, these sums have 0.19 states per eV and atom at the Fermi level.", "The resistivity times λ is 54.1 × 10⁻¹⁶ Ω m² in the ab plane and 120 along c, with a harmonic mean of 66.2."]}, "run_times": {"this_property": ["r²SCAN+rVV10 single point with band energies (8 atoms, 6×6×6 k-mesh, bands at 40 k-points): 22 s on 4 vCPUs (Intel Xeon).", "r²SCAN+rVV10 single point with band energies, 6 runs (8 atoms, 6×6×6 k-mesh): from 14 s (bands at 102 k-points) to 63 s (bands at 320 k-points) on 16 vCPUs, summing to 3.9 min.", "BoltzTraP2, band interpolation and Boltzmann transport, 4 runs (8 atoms, 3 bands): from 2 s (40 irreducible k-points) to 6 s (641 irreducible k-points) on 4 vCPUs (AMD EPYC), summing to 13 s.", "Together these used 65 vCPU-minutes."]}}